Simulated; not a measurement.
{"formula": "Ca4MgF10", "space_group": "I4/m", "property": "spin–orbit splittings at the band edges", "method": {"name": "r²SCAN with spin–orbit coupling", "program": "dft", "known_error": "In our tests on 11 semiconductors with no atom heavier than tellurium, r²SCAN's split-off energies were typically 5% under the measured ones (in Carrier and Wei, arXiv:cond-mat/0403409), while its gaps are usually too narrow, and its spin splittings have had only one test against measurement (Sakano et al., arXiv:1205.3005)."}, "notes": ["The bands, and so the gap, were made self-consistent with spin–orbit coupling, with no atom moved.", "The crystal has an inversion, which with time reversal keeps every level twofold, so no band's spins are split.", "Coordinates of k are in the reciprocal axes of the conventional cell.", "The remaining notes are on the crystal's structure and ground state.", "The gap of a halide in r²SCAN is typically 25 to 35% too narrow, by our tests."], "values": {"r²SCAN_gap_without_the_coupling_eV": 7.74, "r²SCAN_gap_with_the_coupling_eV": 7.74, "valence_top_at": "zone-boundary point k = (1, 0, 0)", "conduction_bottom_at": "Γ", "valence_spin_splitting_meV": 0, "valence_spin_splitting_coefficient_α_eV_Å": 0, "conduction_spin_splitting_meV": 0, "conduction_spin_splitting_coefficient_α_eV_Å": 0}, "structure": {"cell": {"a": 8.444, "c": 5.347}, "sites": [["Ca", "8h", 0.2028, 0.3992, 0], ["Mg", "2a", 0, 0, 0], ["F", "4d", 0, 0.5, 0.25], ["F", "16i", 0.0969, 0.1913, 0.2391]], "relaxed_in": "r²SCAN", "starting_structure": "a calculated one from the Alexandria database"}, "ground_state": {"method": "r²SCAN", "program": "dft", "energy_above_hull_meV_per_atom": 55, "magnetic_order": "none"}, "notes_on_the_results": {"notes": ["Without the coupling, neither edge is a threefold level that lies clear of the other bands, so no split-off energy is given."]}, "run_times": {"this_property": ["r²SCAN+SOC single point with band energies (15 atoms, 45 k-points, with a search for the band edges over many further k-points): 16 s on 16 vCPUs (AMD EPYC)."]}}